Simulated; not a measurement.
{"formula": "AlCrSbO6", "space_group": "P4_2nm", "property": "effective masses", "method": {"name": "r²SCAN+U without spin–orbit coupling or phonons, as the bare bands' conductivity masses, averaged over each edge's carriers at 300 K", "program": "The DFT code and BoltzTraP2 26.3.1"}, "notes": ["A carrier's mass is the harmonic mean over directions.", "The distance to the next band is the least at one k-point, among the states within 0.1 eV of the edge.", "The moments are held in their order, which a real crystal may have lost at 300 K. Another order, even of nearly the same energy, can halve or double a heavy mass.", "Values are capped at 50 mₑ. A heavier mass is only rough, and the interpolation's noise can make it far too light.", "These masses can depend strongly on the U, and with the same U two codes differed by a quarter in one of our tests. Real carriers in such a crystal may hop as small polarons, which are left out.", "The remaining notes are on the crystal's structure and ground state.", "r²SCAN+U can choose the wrong magnetic order, or give one to a crystal that really has none."], "caution": "Some of these results are doubtful; see the notes after them.", "structure": {"cell": {"a": 4.482, "c": 8.913}, "sites": [["Al", "2a", 0, 0, 0], ["Cr", "2a", 0, 0, 0.3313], ["Sb", "2a", 0, 0, 0.6642], ["O", "4c", 0.1893, 0.1893, 0.1632], ["O", "4c", 0.1998, 0.1998, 0.8365], ["O", "4c", 0.2001, 0.2001, 0.494]], "relaxed_in": "r²SCAN+U (U = 1 eV on Cr)", "starting_structure": "a calculated one from the Alexandria database"}, "values": {"electron_mass_mₑ": 6.0, "electron_masses_by_direction_mₑ": {"in the ab plane": 4.1, "along c": "over 50"}, "electron_density_of_states_mass_mₑ": 9.6, "effective_density_of_conduction_states_at_300_K_per_cm3": 7.5e+20, "distance_to_the_next_conduction_band_of_its_spin_eV": 0.0, "hole_mass_mₑ": 2.0, "hole_masses_by_direction_mₑ": {"in the ab plane": 1.8, "along c": 2.4}, "hole_density_of_states_mass_mₑ": 1.8, "effective_density_of_valence_states_at_300_K_per_cm3": 5.8e+19, "distance_to_the_next_valence_band_of_its_spin_eV": 0.07}, "ground_state": {"method": "r²SCAN+U", "program": "dft", "energy_above_hull_meV_per_atom": 21, "magnetic_order": "antiferromagnetic"}, "notes_on_the_results": {"notes": ["Electrons: 4.12 mₑ in the ab plane and 58 along c, with a harmonic mean of 5.97. Their density-of-states mass, with all bands and valleys, is 9.63 mₑ. At the edge's own wavevector, the next band of its spin lies 0.04 eV higher. Among the states within 0.1 eV of the edge, that vertical distance falls to zero.", "The gap of these bands, 0.74 eV, is well under HSE06's, 2.07, but HSE06 can overstate the gaps of such compounds, so either may be the nearer.", "The magnetic cell is twice as large as the crystal's primitive cell. That folds the bands, so the next band can be the same one, brought from another wavevector.", "The remaining notes are on the crystal's structure and ground state.", "In our tests on oxides of tetravalent or pentavalent Cr, so narrow a gap in r²SCAN with a U was typically a quarter of HSE06's. So it may be several times too narrow, though the only one that we could set against measurement was too wide."], "on_the_method": {"known_error": "We have no test on magnets or on bands as narrow as its electrons', whose masses depend strongly on the functional and the U, and whose real carriers often hop as small polarons."}}, "run_times": {"this_property": ["r²SCAN+U single point with band energies, 7 runs (36 atoms, 144 k-points, spin-polarised): from 34 s (bands at 3 k-points) to 4.0 min (bands at 320 k-points) on 16 vCPUs, summing to 13 min.", "BoltzTraP2, band interpolation and Boltzmann transport (36 atoms, 12 bands, 214 irreducible k-points): 9 s on 4 vCPUs (AMD EPYC).", "Together these used 3.4 vCPU-hours."]}}